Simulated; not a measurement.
{"formula": "MnFePt3", "space_group": "C2/c", "property": "Bader charges", "method": {"name": "r²SCAN, with Bader's analysis of the density", "program": "our DFT code", "known_error": "In our tests on over 100 crystals, our DFT code's and VASP's mean charges of an element differed by 0.01 e in the median, and by about 0.3 e at most, in perchlorates, where our DFT code's match a calculation with all the electrons."}, "notes": ["Sites are numbered by element in the order of the structure's list, and are given only where an element's atoms differ by 0.05 e or more.", "A Bader charge is not an oxidation state: in a salt it's usually smaller, and in an alloy it also counts how the atoms share the space.", "Our own script averages the atoms' charges, and gives any maximum of the density on a bond between two like atoms of a non-metal or metalloid to those atoms.", "Electrons between the atoms, as in an electride, count as an atom's unless the density has a maximum there.", "The values leave out spin–orbit coupling.", "The remaining notes are on the crystal's structure and ground state.", "r²SCAN puts the magnetic metals Cr, Fe and Co too low in energy beside many of their compounds, so one that has been made can seem unstable, most of all where that element is among its competing phases.", "r²SCAN can give a metal moments that are too large, or that the real one lacks, and can choose the wrong order."], "caution": "The crystal's structure or ground state is in some doubt; see the notes after the results.", "values": {"mean_charges_e": {"Mn": 1.03, "Fe": 0.89, "Pt": -0.64}, "charges_of_unlike_sites_e": {"Pt1": -0.54, "Pt2": -0.83, "Pt3": -0.54}, "mean_basin_volumes_Å3": {"Mn": 9.8, "Fe": 10.0, "Pt": 17.8}}, "structure": {"cell": {"a": 4.575, "b": 14.431, "c": 4.577, "beta": 104.8}, "sites": [["Mn", "4e", 0, 0.149, 0.25], ["Fe", "4e", 0, 0.3542, 0.25], ["Pt", "4e", 0, 0.5565, 0.25], ["Pt", "4e", 0, 0.7497, 0.25], ["Pt", "4e", 0, 0.9422, 0.25]], "relaxed_in": "r²SCAN", "starting_structure": "a calculated one from the Alexandria database"}, "ground_state": {"method": "r²SCAN", "program": "our DFT code", "energy_above_hull_meV_per_atom": 54, "magnetic_order": "antiferromagnetic"}, "notes_on_the_results": {"notes": ["The remaining notes are on the crystal's structure and ground state.", "In its magnetic order, a distortion strains the crystal by up to 0.2% and shifts atoms by up to 0.02 Å, which is averaged out in the structure that is given."]}, "run_times": {"this_property": ["Our DFT code, r²SCAN single point with Bader charges (20 atoms, 336 k-points, spin-polarised): 2.9 min on 16 vCPUs (AMD EPYC)."]}}